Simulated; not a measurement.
{"formula": "LaY2RhAl3Si2", "space_group": "Amm2", "property": "plasma frequency and Fermi velocity", "method": {"name": "r²SCAN", "program": "The DFT code and BoltzTraP2 26.3.1", "known_error": "In our tests on 28 metals, its plasma frequencies missed the measured ones by 13% in the median and were mostly too high, most of all in the magnets Fe and FeSn, at 1.7 and 2.6 times the measured."}, "notes": ["BoltzTraP2 interpolated the bands from 198 irreducible k-points. The sums over the Fermi surface are at 300 K, without spin–orbit coupling. The plasma frequency is Drude's, unscreened. All electrons are taken to have one mean free path λ, which isn't calculated. Correlations that make electrons heavier are left out."], "values": {"plasma_frequency_eV": 2.62, "rms_fermi_velocity_1e5_m_per_s": 4.35, "resistivity_times_mean_free_path_1e-16_ohm_m2": 32.4, "lowest_plasma_frequency_eV": 2.39, "highest_plasma_frequency_eV": 2.99, "resistivity_times_mean_free_path_along_best_axis_1e-16_ohm_m2": 23.2, "resistivity_times_mean_free_path_along_worst_axis_1e-16_ohm_m2": 41.6}, "structure": {"cell": {"a": 4.291, "b": 12.199, "c": 6.966}, "sites": [["La", "2a", 0, 0, 0], ["Y", "4d", 0, 0.2067, 0.3789], ["Rh", "2a", 0, 0, 0.5734], ["Al", "2b", 0.5, 0, 0.3576], ["Al", "4e", 0.5, 0.1172, 0.6945], ["Si", "4e", 0.5, 0.1728, 0.0835]], "relaxed_in": "r²SCAN", "starting_structure": "a calculated one from the Open Quantum Materials Database"}, "ground_state": {"method": "r²SCAN", "program": "dft", "energy_above_hull_meV_per_atom": 31, "magnetic_order": "none"}, "notes_on_the_results": {"notes": ["The plasma frequency is 2.99 eV along a, 2.45 along b and 2.39 along c, with a root mean square of 2.62. On their own k-mesh, these sums have 0.28 states per eV and atom at the Fermi level.", "The resistivity times λ is 23.2 × 10⁻¹⁶ Ω m² along a, 39.4 along c and 41.6 along b, with a harmonic mean of 32.4."]}, "run_times": {"this_property": ["r²SCAN single point with band energies (9 atoms, 240 k-points, bands at 80 k-points): 27 s on 4 vCPUs (AMD EPYC).", "r²SCAN single point with band energies, 2 runs (9 atoms, 240 k-points): 14 s (bands at 198 k-points) and 15 s (bands at 320 k-points) on 16 vCPUs (AMD EPYC).", "BoltzTraP2, band interpolation and Boltzmann transport, 2 runs (9 atoms): 4 s (5 bands, 80 irreducible k-points) and 4 s (6 bands, 198 irreducible k-points) on 4 vCPUs (AMD EPYC).", "Together these used 10 vCPU-minutes."]}}